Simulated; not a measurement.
{"formula": "CaMgAmNbO6", "space_group": "Pc", "property": "magnetic ground state among collinear orders", "method": {"name": "r²SCAN", "program": "dft", "known_error": "On compounds of Ce, Yb and the actinides in our tests, it told rightly whether a magnet has a net moment or is an antiferromagnet in 29 of 41, and gave moments to 30 of 43 that have no magnetic order."}, "notes": ["The moments are spins alone, and a site's is that within a sphere whose radius is about 0.4 of its atom's shortest bond.", "The values with spin–orbit coupling rest on a further run, with no atom moved and the spins started along c. All the others leave it out.", "Nearly all the compounds of Am from which the hull is built are copies of like elements' compounds, so a missing competing phase is likelier than usual.", "A partly filled 5f shell has several states in r²SCAN, and a calculation can end in one that is up to 0.1 eV per atom above the lowest, with another gap and another ranking of the magnetic orders. In our tests against measurement, r²SCAN bound trivalent americium too weakly, by about 0.8 eV for each Am atom, and tetravalent by 0.4. So it can make americium divalent where it really isn't.", "The moments on americium are the spins alone, without the orbital moment. In trivalent americium, the usual kind, the orbital moment cancels the spin, so americium may really have no moment.", "r²SCAN puts the filled 5f levels of americium too high and the empty ones too low, so the real gap may be much wider than r²SCAN's, as it was by 1.5 to 2 eV in our tests of three dioxides.", "The ground state's two gaps alone don't show whether spin–orbit coupling has inverted the bands.", "With spin–orbit coupling a gap in r²SCAN is usually too narrow, unless the bands are inverted, so it needn't be nearer the real one than the gap without."], "caution": "Some of these results are doubtful; see the notes after them.", "values": {"magnetic_order": "ferromagnetic", "kind_of_order_is_decided_in_this_method": true, "net_moment_μB_per_formula_unit": 6.0, "magnetisation_T": 0.58, "site_moments_μB": {"Am": 5.38}, "with_spin_orbit": {"sizes_of_spin_moments_μB": {"Am": 5.19}, "net_spin_moment_μB_per_formula_unit": 5.84}, "without_it_on_the_same_k_points": {"sizes_of_spin_moments_μB": {"Am": 5.38}, "net_spin_moment_μB_per_formula_unit": 6.0}, "list_of_orders": [{"order": "parallel spins", "energy_meV_per_magnetic_atom": 0}, {"order": "spins opposed in none of the Am–Am pairs at 5.29 Å, none at 5.48 Å and all at 5.63 Å", "energy_meV_per_magnetic_atom": 2.6}, {"order": "spins opposed in 1/4 of the Am–Am pairs at 5.29 Å, half at 5.48 Å and half at 5.63 Å", "energy_meV_per_magnetic_atom": 3.2}, {"order": "spins opposed in half of the Am–Am pairs at 5.29 Å, none at 5.48 Å and none at 5.63 Å", "energy_meV_per_magnetic_atom": 3.8}, {"order": "spins opposed in all of the Am–Am pairs at 5.29 Å, none at 5.48 Å and all at 5.63 Å", "energy_meV_per_magnetic_atom": 6.7}]}, "structure": {"cell": {"a": 5.48, "b": 5.63, "c": 9.536, "beta": 124.89}, "sites": [["Ca", "2a", 0, 0.199, 0], ["Mg", "2a", 0.2414, 0.2487, 0.7504], ["Am", "2a", 0.483, 0.2973, 0.4972], ["Nb", "2a", 0.7406, 0.2481, 0.2488], ["O", "2a", 0.0864, 0.0572, 0.2969], ["O", "2a", 0.4021, 0.4371, 0.2104], ["O", "2a", 0.5088, 0.0524, 0.7026], ["O", "2a", 0.5841, 0.2773, 0.0055], ["O", "2a", 0.8943, 0.2158, 0.4961], ["O", "2a", 0.9804, 0.4591, 0.7986]], "relaxed_in": "r²SCAN", "starting_structure": "a guess, made by putting other elements into another crystal's structure, with its cell estimated from like compounds, by learned potentials and a fit to DFT's volumes"}, "ground_state": {"method": "r²SCAN", "program": "dft", "energy_above_hull_meV_per_atom": 16}, "notes_on_the_results": {"notes": ["By their coarse meshes of k-points, the list's energies can be several meV off.", "The pairs that O bridges at over 140° are Am–O–Am at 5.29 Å (157 to 158°).", "This is the lowest state found from 13 collinear starts. The list's distances and energies, per Am, are from rougher runs with fewer k-points, on the structure relaxed from parallel spins. With the full k-points, and relaxed only where that promised a gain, the best other state lies 2.6 meV per Am higher. The list leaves out further states, from +4.6 up."]}}